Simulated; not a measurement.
{"formula": "CsV2Br6", "space_group": "C2/m", "property": "orbital make-up of the electronic states", "method": {"name": "r²SCAN+U+rVV10 (U = 1 eV on V), with Löwdin's projections of the states", "program": "our DFT code", "known_error": "In our tests on eleven compounds of Cr to Ni, VASP's U, which acts on other orbitals than our DFT code's, gave the d states 1 to 9 points more of the valence edge, in one made the lowest empty state another band's, and moved the d states' centre up by up to 0.4 eV and the anion's p down by up to 0.6 in the five where those were compared, while another choice of orbitals often changes a share by 10 to 60% of itself."}, "notes": ["Our DFT code projects the states on free atoms' orbitals, made orthogonal by Löwdin's method, and our own script averages over energy, so counts and shares are approximate.", "A shell's centre is the mean energy of the middle 80% of its filled states, over all its element's atoms, and its marks are the means around their 10% and 90% points. Its count includes its share of the bonds, so a formally empty shell has one too.", "Energies are from the Fermi level, and states are counted down to −17 eV. A shell may have gaps between its marks, so its centre is a mean and needn't be a level. Weight in a distant band can pull a mark far out, and the centre too.", "The U lowers the filled states of the shell that it acts on and raises the empty ones, so these figures depend on its size.", "Densities of states are of both spins, and are converged to about 5%, except beside narrow peaks and in dips. Those at the Fermi level are averaged over about 0.1 eV, so beside a steep edge they take in its tail.", "The empty d shell of Cs isn't projected on, though those of Ca, Sr and Ba are. So the other atoms' figures take in part of that weight, and can read up to about a fifth higher than they would beside one of those three.", "The rest of the states lies in shells that aren't named, such as most elements' outer s, or in no orbital, as between the atoms. Most metals' empty p shells aren't projected on, so their neighbours' counts and shares take in part of that weight.", "These states are calculated without spin–orbit coupling, which would split Br 4p and Cs 5p.", "The remaining notes are on the crystal's structure and ground state.", "r²SCAN+U+rVV10 can choose the wrong magnetic order, or give one to a crystal that really has none.", "With a U, an order of the d orbitals can distort a crystal far more than it really does."], "caution": "The crystal's structure or ground state is in some doubt; see the notes after the results.", "values": {"filled_shells": {"Cs 5p": {"electrons_per_atom": 6.0, "centre_eV": -8.24, "lower_mark_eV": -8.3, "upper_mark_eV": -8.1}, "V 3d": {"electrons_per_atom": 3.5, "centre_eV": -1.76, "lower_mark_eV": -4.1, "upper_mark_eV": -0.3}, "Br 4p": {"electrons_per_atom": 5.5, "centre_eV": -3.03, "lower_mark_eV": -4.4, "upper_mark_eV": -1.8}}, "states_at_the_fermi_level_per_eV_per_atom": 0.41, "mean_states_per_eV_per_atom_in_ranges_from_the_fermi_level": {"−1.5 to 0 eV": 0.37, "−0.3 to 0 eV": 0.33, "0 to 0.3 eV": 0.38, "0 to 1.5 eV": 0.075}, "shares_at_the_fermi_level_percent": {"V 3d": 81, "Br 4p": 18, "the rest": 1}, "states_at_the_fermi_level_per_eV_per_atom_of_its_element": {"V 3d": 1.5, "Br 4p": 0.11}}, "structure": {"cell": {"a": 6.662, "b": 11.561, "c": 8.143, "beta": 90.34}, "sites": [["Cs", "2a", 0, 0, 0], ["V", "4h", 0, 0.3329, 0.5], ["Br", "4i", 0.371, 0, 0.316], ["Br", "8j", 0.1815, 0.1815, 0.6807]], "relaxed_in": "r²SCAN+U+rVV10 (U = 1 eV on V)", "starting_structure": "a calculated one from the Alexandria database"}, "ground_state": {"method": "r²SCAN+U+rVV10", "program": "our DFT code", "energy_above_hull_meV_per_atom": 59, "magnetic_order": "ferromagnetic", "kind_of_order_is_decided_in_this_method": false}, "notes_on_the_results": {"notes": ["Within 1.5 eV of the Fermi level the density of states, per eV and atom and averaged over about 0.1 eV, is highest (0.93) at −0.70 eV. It stays above half of that from −1.08 to −0.58 eV. Within 1.5 eV of the Fermi level it is lowest (0.000) at +1.25 eV.", "The remaining notes are on the crystal's structure and ground state.", "The crystal's structure is within 0.1 Å of space group P-31m.", "The crystal's relaxation began in space group P-31m with 9 atoms in the primitive cell, and didn't keep that symmetry.", "The magnetic order is undecided, since the lowest states are too close to rank with confidence.", "The electrons with a U may settle in several states, and this is the lowest that a search found in this cell.", "The crystal comes out as a metal with its U, which suits insulators: a U favours moments, and an order of charges or orbitals that would open a gap can be missed."]}, "run_times": {"this_property": ["Our DFT code, r²SCAN+U+rVV10 single point with density of states (9 atoms, 180 k-points, 1,152-point k-mesh for the density of states, spin-polarised): 41 s on 16 vCPUs (AMD EPYC)."]}}